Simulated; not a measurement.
{"formula": "ZnS", "space_group": "F-43m", "property": "a dopant's or impurity's charge states, levels and formation energy", "of": {"defect": "Fe on Zn's site"}, "series": ["Guests on Zn's site in ZnS (F-43m)", "Fe on Zn's site in different crystals"], "results": {"r²SCAN": {"method": {"name": "r²SCAN supercell at one k-point, searched from several starting structures in PBEsol, corrected for its size, and set against HSE06's band edges, with the energies of the states that are stable or nearly so from a larger supercell of 128 atoms", "program": "VASP 6.6.1 for the supercells and the alignment of the band edges, and our DFT code for the host's permittivities, gap in HSE06 and competing phases, with our own scripts for the search, the relaxations and the size correction", "known_error": "As it's run here, against 45 measured levels of 3d metals on a site (19 in Si or Ge), this method was 0.21 eV off on average, or 17% of the gap (101% at worst), and mostly too high, where guessing mid-gap is 24% off. Any that it didn't find in the gap (8) count as at its edge. That missed our pass mark, since it often mistook the change from one guest to another. As it's run here, 30 levels of 3d metals were 0.19 eV from measured ones on average, or 22% of their mean depth, and mostly too high. Any that it didn't find in the gap (1) count as at its edge. The tests of the method as it's run here weren't blind: the calculation, and our rules for which values count, were refined after results on those cases had been seen, though nothing was fitted to them. With earlier builds and no larger supercell, a blind test passed our mark on 28 levels of Ti to Cu, nearly all in tetrahedral semiconductors, whose depths were 0.18 eV from measured ones on average (21% of the mean depth), though both in gaps of over 3.5 eV were 0.8 eV too high. Formation energies were checked only for 8 interstitial 3d metals in Si, and were 0.43 eV (16%) from measured ones on average, and mostly too low.", "formation_energies": "They are VASP's, all lowered by 0.02 eV, which is our DFT code's difference from it on single points at a charge of 0, each with its own elements. That is because VASP's PAW files here are lighter."}, "values": {"host_band_gap_in_HSE06_eV": 3.38, "stable_charges": [1, 0, -1], "further_charges_may_be_stable": true, "transition_levels": [{"charges": "+1/0", "above_valence_band_eV": 1.08, "below_conduction_band_eV": 2.3}, {"charges": "0/-1", "above_valence_band_eV": 2.87, "below_conduction_band_eV": 0.5}], "formation_energy_with_fermi_level_at_valence_band_top_eV": {"+1": -0.82, "0": 0.25, "-1": 3.13}, "formation_energy_with_fermi_level_in_mid_gap_eV": 0.25, "growth_for_these_energies": {"favours_the_defect": "most", "chemical_potentials_from_elements_at_0_K_eV": {"Fe": 0.0, "Zn": -0.85}, "in_equilibrium_with": ["solid FeS from the Materials Project"]}, "unpaired_electrons": {"+1": 5, "0": 4, "-1": 3}, "capture_of_a_carrier": {"charge_before": 1, "captures": "electron", "zero_phonon_line_eV": 2.3, "relaxation_energy_eV": 0.27, "mean_phonon_energy_meV": 31, "huang_rhys_factor": 8.9, "classical_barrier_to_nonradiative_capture_eV": 3.76, "emission_peak_if_radiative_eV": 2.03, "emission_width_at_300_K_eV": 0.3}}, "bader_charges": {"method": "Bader's partition of r²SCAN's density in our DFT code, on VASP's structures and spins, in units of e. They are usually much smaller than formal charges.", "by_the_cell's_charge": {"+1": {"guest": 1.29, "atom_that_it_replaces": 0.97, "nearest_neighbours": [{"element": "S", "count": 4, "mean_charge": -0.95, "in_the_perfect_crystal": -0.97}]}, "0": {"guest": 1.09, "atom_that_it_replaces": 0.97, "nearest_neighbours": [{"element": "S", "count": 4, "mean_charge": -1.0, "in_the_perfect_crystal": -0.97}]}, "−1": {"guest": 0.74, "atom_that_it_replaces": 0.97, "nearest_neighbours": [{"element": "S", "count": 4, "mean_charge": -1.01, "in_the_perfect_crystal": -0.97}]}}}, "second_code": {"method": "Our DFT code repeated the stable states in r²SCAN as single points on VASP's structures and spins, with its own PAW files and its own energies of the elements. It then searched each for a lower electronic state, with the spin free and the atoms held. The structures, the band edges, any change in a larger supercell and any hydrogen-like estimate are taken from the first calculation, so those aren't checked.", "levels_above_valence_band": {"(+1/0)": {"VASP_eV": 1.08, "dft_eV": 1.09, "difference_as_percent_of_the_gap": 0.4}, "(0/−1)": {"VASP_eV": 2.87, "dft_eV": 2.89, "difference_as_percent_of_the_gap": 0.4}}, "formation_energy_from_the_elements_in_mid_gap": {"VASP_eV": 1.12, "dft_eV": 1.11, "difference_as_percent": -1.4}, "search_by_charge": {"+1": "It found no state more than 0.05 eV lower.", "0": "It found no state more than 0.05 eV lower.", "−1": "It found no state more than 0.05 eV lower."}}}, "HSE06": {"method": {"name": "HSE06 supercell at one k-point, with the atoms relaxed from where r²SCAN left them after a search in PBEsol, and corrected for its size, with r²SCAN's changes of energy in a larger supercell of 128 atoms", "program": "Our DFT code, after the semilocal runs in VASP 6.6.1, with our own scripts for the search, the relaxations and the size correction", "known_error": "As it's run here, against 45 measured levels of 3d metals on a site (19 in Si or Ge), this method was 0.18 eV off on average, or 16% of the gap (101% at worst), where guessing mid-gap is 24% off. Any that it didn't find in the gap (7) count as at its edge. That missed our pass mark, since it often mistook the change from one guest to another. As it's run here, 30 levels of 3d metals were 0.18 eV from measured ones on average, or 21% of their mean depth. Any that it didn't find in the gap (5) count as at its edge. The tests of the method as it's run here weren't blind: the calculation, and our rules for which values count, were refined after results on those cases had been seen, though nothing was fitted to them."}, "values": {"host_band_gap_eV": 3.38, "stable_charges": [1, 0, -1], "transition_levels": [{"charges": "+1/0", "above_valence_band_eV": 0.66, "below_conduction_band_eV": 2.71}, {"charges": "0/-1", "above_valence_band_eV": 3.21, "below_conduction_band_eV": 0.16}], "capture_of_a_carrier": {"charge_before": 1, "captures": "electron", "zero_phonon_line_eV": 2.71, "relaxation_energy_eV": 0.34, "mean_phonon_energy_meV": 38, "huang_rhys_factor": 9.0, "classical_barrier_to_nonradiative_capture_eV": 4.09, "emission_peak_if_radiative_eV": 2.37, "emission_width_at_300_K_eV": 0.34}}}, "DD-RSH-CAM": {"method": {"name": "DD-RSH-CAM supercell at one k-point, with the atoms relaxed from where r²SCAN left them after a search in PBEsol, and corrected for its size, with r²SCAN's changes of energy in a larger supercell of 128 atoms", "program": "Our DFT code, after the semilocal runs in VASP 6.6.1, with our own scripts for the search, the relaxations and the size correction", "known_error": "As it's run here, against 42 measured levels of 3d metals on a site (19 in Si or Ge), this method was 0.23 eV off on average, or 19% of the gap (89% at worst), where guessing mid-gap is 24% off. Any that it didn't find in the gap (7) count as at its edge. That missed our pass mark, since it often mistook the change from one guest to another. It gave no value for 3 more. As it's run here, 27 levels of 3d metals were 0.44 eV from measured ones on average, or 51% of their mean depth. We count that as a miss. Any that it didn't find in the gap (7) count as at its edge. It gave no value for 3 more, which may be the harder ones. The tests of the method as it's run here weren't blind: the calculation, and our rules for which values count, were refined after results on those cases had been seen, though nothing was fitted to them."}, "values": {"host_band_gap_eV": 4.09, "stable_charges": [1, 0], "transition_levels": [{"charges": "+1/0", "above_valence_band_eV": 1.19, "below_conduction_band_eV": 2.91}], "capture_of_a_carrier": {"charge_before": 1, "captures": "electron", "zero_phonon_line_eV": 2.91, "relaxation_energy_eV": 0.39, "mean_phonon_energy_meV": 40, "huang_rhys_factor": 9.7, "classical_barrier_to_nonradiative_capture_eV": 4.1, "emission_peak_if_radiative_eV": 2.52, "emission_width_at_300_K_eV": 0.36}}}}, "agreement": "The functionals r²SCAN, HSE06 and DD-RSH-CAM agree that this defect can turn positive (a donor level), but not on whether it can also turn negative (an acceptor level): in r²SCAN and HSE06 it is stable at a charge of +1, 0 and −1; in DD-RSH-CAM at +1 and 0. A level counts here however deep it is, and needn't dope the crystal. Further charges may be stable in r²SCAN. Of the levels that can be compared, (+1/0) differs most: r²SCAN, HSE06 and DD-RSH-CAM put it 32%, 20% and 29% of the way up their gaps, and differ by 12% of the gap. These results aren't independent: the hybrids start from r²SCAN's structures and spins, or from each other's, and try no other charge, and r²SCAN takes HSE06's band edges.", "formation_energy_from_the_elements_in_mid_gap": {"about": "The guest comes from its element at 0 K, and any atom that it replaces returns to its own, so no compound limits their chemical potentials. The Fermi level is in the middle of HSE06's gap, and each method has its own lowest charge there. The elements have r²SCAN's structures and magnetic orders in each method, but for weak moments and moves worth under 0.05 eV, and any change that r²SCAN found in a larger supercell is added in each. Unless it's noted otherwise, the r²SCAN and rev-vdW-DF2 values are VASP's, shifted by our DFT code's difference from it on single points in r²SCAN. The HSE06 value comes from the same code and supercells as its levels, with no dispersion forces. The rev-vdW-DF2 value comes from single points in VASP on r²SCAN's structures and spins, at each charge within 0.5 eV of the lowest in r²SCAN. HSE06's and rev-vdW-DF2's formation energies haven't been checked against measurements. HSE06's value rests on elemental Fe, and a hybrid is poorly suited to a magnetic metal.", "r²SCAN": {"program": "VASP, shifted towards our DFT code", "charge": 0, "energy_eV": 1.11}, "HSE06": {"program": "our DFT code", "charge": 0, "energy_eV": 0.32, "by_charge_with_fermi_level_at_valence_band_top_eV": {"+1": -0.35, "0": 0.32, "−1": 3.53}}, "rev-vdW-DF2": {"program": "VASP, shifted towards our DFT code", "charge": 0, "energy_eV": 1.47}, "agreement": {"on_the_sign": "they agree", "spread_eV": 1.15, "spread_as_percent_of_the_mean_size": 119}}, "explaining_quantities": {"about": "These are for the first supercell, and the charges that came out stable, except those whose energy is only an estimate. Each functional relaxes from the last one's structure, and stops once it's predicted to gain under 8 meV more (16 in r²SCAN, after its first step), so distances may be a few hundredths of an Å off its own minimum, or still the last one's. One k-point can split bonds that should be equal, by as much as 6% for a soft centre in a narrow gap, and so a splitting of that size doesn't show a real distortion. A guest's move off its site may be false too. Orbitals are Kohn–Sham ones at the supercell's one k-point, which misses the band edges, and count from that functional's own valence-band top with no correction for the cell's charge, so they aren't transition levels. The nearest atoms needn't all be bonded.", "host_band_edges_on_r²SCAN's_structure_with_the_mean_potentials_aligned": {"r²SCAN": {"valence_band_top_eV": 0.0, "conduction_band_bottom_eV": 2.7}, "HSE06": {"valence_band_top_eV": -0.45, "conduction_band_bottom_eV": 2.92}}, "host_static_permittivity_in_r²SCAN_principal_values": [8.5, 8.5, 8.5], "r²SCAN": {"moments_and_shares": "within VASP's atomic spheres", "nearest_atoms_of_the_replaced_atom_Å": {"S": [2.33, 2.33, 2.34, 2.34]}, "by_charge": {"+1": {"nearest_atoms_Å": {"S": [2.3, 2.3, 2.31, 2.31]}, "guest_off_its_site_Å": 0.02, "largest_move_of_a_host_atom_Å": 0.05, "the_cell's_moment_μB": 5, "moment_on_the_guest_μB": 3.77, "highest_filled_orbital": {"eV": -0.1, "percent_on_the_guest": 2}, "lowest_empty_orbital": {"eV": 0.84, "percent_on_the_guest": 88}}, "0": {"nearest_atoms_Å": {"S": [2.34, 2.34, 2.34, 2.34]}, "guest_off_its_site_Å": 0.02, "largest_move_of_a_host_atom_Å": 0.02, "the_cell's_moment_μB": 4, "moment_on_the_guest_μB": 3.43, "highest_filled_orbital": {"eV": 1.05, "percent_on_the_guest": 90}, "lowest_empty_orbital": {"eV": 1.91, "percent_on_the_guest": 92}}, "-1": {"nearest_atoms_Å": {"S": [2.32, 2.32, 2.32, 2.32]}, "guest_off_its_site_Å": 0.01, "largest_move_of_a_host_atom_Å": 0.04, "the_cell's_moment_μB": 3, "moment_on_the_guest_μB": 2.7, "highest_filled_orbital": {"eV": 2.62, "percent_on_the_guest": 91}, "lowest_empty_orbital": {"eV": 3.65, "percent_on_the_guest": 4}}}}, "HSE06": {"moments_and_shares": "Hirshfeld's and Voronoi's, in our DFT code", "nearest_atoms_of_the_replaced_atom_Å": {"S": [2.33, 2.33, 2.34, 2.34]}, "by_charge": {"+1": {"nearest_atoms_Å": {"S": [2.29, 2.29, 2.29, 2.29]}, "guest_off_its_site_Å": 0.03, "largest_move_of_a_host_atom_Å": 0.06, "the_cell's_moment_μB": 5, "moment_on_the_guest_μB": 3.97, "highest_filled_orbital": {"eV": -0.15, "percent_on_the_guest": 1}, "lowest_empty_orbital": {"eV": 1.97, "percent_on_the_guest": 79}}, "0": {"nearest_atoms_Å": {"S": [2.35, 2.35, 2.35, 2.35]}, "guest_off_its_site_Å": 0.02, "largest_move_of_a_host_atom_Å": 0.03, "the_cell's_moment_μB": 4, "moment_on_the_guest_μB": 3.59, "highest_filled_orbital": {"eV": 0.09, "percent_on_the_guest": 66}, "lowest_empty_orbital": {"eV": 3.56, "percent_on_the_guest": 77}}, "-1": {"nearest_atoms_Å": {"S": [2.33, 2.33, 2.33, 2.33]}, "guest_off_its_site_Å": 0.01, "largest_move_of_a_host_atom_Å": 0.04, "the_cell's_moment_μB": 3, "moment_on_the_guest_μB": 2.76, "highest_filled_orbital": {"eV": 2.39, "percent_on_the_guest": 82}, "lowest_empty_orbital": {"eV": 4.39, "percent_on_the_guest": 1}}}}, "DD-RSH-CAM": {"moments_and_shares": "Hirshfeld's and Voronoi's, in our DFT code", "nearest_atoms_of_the_replaced_atom_Å": {"S": [2.33, 2.33, 2.34, 2.34]}, "by_charge": {"+1": {"nearest_atoms_Å": {"S": [2.3, 2.3, 2.3, 2.3]}, "guest_off_its_site_Å": 0.02, "largest_move_of_a_host_atom_Å": 0.05, "the_cell's_moment_μB": 5, "moment_on_the_guest_μB": 4.3, "highest_filled_orbital": {"eV": -0.17, "percent_on_the_guest": 0}, "lowest_empty_orbital": {"eV": 3.44, "percent_on_the_guest": 68}}, "0": {"nearest_atoms_Å": {"S": [2.37, 2.37, 2.37, 2.37]}, "guest_off_its_site_Å": 0.02, "largest_move_of_a_host_atom_Å": 0.04, "the_cell's_moment_μB": 4, "moment_on_the_guest_μB": 3.75, "highest_filled_orbital": {"eV": -0.08, "percent_on_the_guest": 2}, "lowest_empty_orbital": {"eV": 5.1, "percent_on_the_guest": 3}}}}}, "structure": {"host": {"relaxed_in": "r²SCAN", "relaxed_by": "our DFT code", "cell": {"a": 5.39}, "sites": [["Zn", "4a", 0, 0, 0], ["S", "4c", 0.25, 0.25, 0.25]], "starting_structure": "a measured one from the Crystallography Open Database"}, "defect_in_r²SCAN": {"supercell_vectors_Å": [[-8.085, 0.0, 8.085], [0.0, 8.085, 8.085], [-8.085, 8.085, 0.0]], "the_16_nearest_atoms_from_the_guest_by_charge_Å": {"+1": [["S", -1.32, 1.34, -1.32], ["S", 1.32, 1.34, 1.32], ["S", 1.34, -1.33, -1.34], ["S", -1.34, -1.32, 1.34], ["Zn", 2.72, -2.7, 0.03], ["Zn", 0.02, -2.7, 2.72], ["Zn", -2.72, -2.7, -0.03], ["Zn", -0.03, -2.7, -2.72], ["Zn", 2.71, -0.01, 2.71], ["Zn", 2.71, 0.06, -2.72], ["Zn", -2.72, 0.05, 2.71], ["Zn", -2.72, -0.01, -2.72], ["Zn", 2.71, 2.73, -0.04], ["Zn", -0.04, 2.73, 2.71], ["Zn", -2.71, 2.73, 0.03], ["Zn", 0.03, 2.73, -2.71]], "0": [["S", 1.36, -1.35, -1.35], ["S", -1.36, -1.35, 1.35], ["S", 1.34, 1.38, 1.34], ["S", -1.34, 1.38, -1.34], ["Zn", -0.01, -2.67, 2.7], ["Zn", 0.0, -2.67, -2.7], ["Zn", 2.69, 0.03, 2.69], ["Zn", 2.7, -2.68, 0.0], ["Zn", -2.7, -2.68, 0.0], ["Zn", -2.69, 0.03, -2.69], ["Zn", 2.69, 0.03, -2.7], ["Zn", -2.7, 0.03, 2.7], ["Zn", 0.0, 2.72, 2.69], ["Zn", -0.01, 2.72, -2.69], ["Zn", 2.69, 2.73, 0.0], ["Zn", -2.7, 2.73, 0.0]], "-1": [["S", 1.34, -1.33, -1.34], ["S", -1.33, -1.34, 1.34], ["S", 1.34, 1.34, 1.33], ["S", -1.32, 1.34, -1.35], ["Zn", -2.67, -0.02, 2.66], ["Zn", -2.68, -2.67, 0.02], ["Zn", 2.68, -2.66, -0.03], ["Zn", -0.02, -2.67, 2.67], ["Zn", 2.68, 0.04, 2.67], ["Zn", -2.67, 2.68, -0.03], ["Zn", 0.03, -2.67, -2.68], ["Zn", -2.67, 0.04, -2.68], ["Zn", 0.03, 2.68, 2.67], ["Zn", 2.68, -0.03, -2.68], ["Zn", 2.68, 2.68, 0.02], ["Zn", -0.02, 2.69, -2.69]]}}}, "notes": {"on all the methods": ["Charges from +2 to −2 were calculated, in a supercell of 54 atoms whose images lie 11.4 Å apart. There, at one mean-value k-point, away from Γ, VASP relaxed 37 defect structures with PBEsol, and then, with r²SCAN, the best at each charge that the defect held. A relaxation stops, often at its first step in the second functional, once it is predicted to gain under 4 meV more in the first or 8 meV in the second (16 after its first step), and that gain is counted. One that runs out of steps may have up to 50 meV left. The size correction (after Kumagai and Oba) uses a static permittivity of 8.5. Of the structures in PBEsol, 12 began from random distortions, at charges of +1, 0 and −1. Where PBEsol left other forms near the best there, the lowest few were relaxed in r²SCAN too. That stage found no clearly lower state that is counted.", "An electron that might trap itself beside it wasn't sought.", "Only the nearest neighbours are listed, so longer bonds may be left out.", "Every value leaves out spin–orbit coupling, which in r²SCAN narrows the host's gap by 0.02 eV (1%).", "The host was relaxed with its symmetry kept. On a coarser k-mesh that both codes took, VASP's gap with the supercell's PAW files differs from our DFT code's in HSE06 by −0.023 eV (−0.7%), and in DD-RSH-CAM by −0.018 eV (−0.4%).", "DD-RSH-CAM's share of exact exchange comes from the electronic permittivity in r²SCAN, and wasn't made self-consistent. Fitted to the screening in the random-phase approximation on r²SCAN's bands, its inverse range is 1.30 Å⁻¹.", "The search can still miss a lower structure. In 91 settled defects of a random sample, twelve further random starting structures at each charge that they held lowered the least energy at some Fermi level by over 0.1 eV in 11, in r²SCAN's first supercell. The median of those falls was 0.4 eV (17% of the gap), and the largest 1.9 eV. Counting unstable charges too, 27 of 424 states fell by over 0.1 eV. This record's values include no such further random structures.", "To scale any error here, 0.1 eV is 3% of this crystal's gap in HSE06. The tests and other runs of ours that the methods' notes cite mostly used earlier builds of the programs."], "on r²SCAN": ["Aligned by the mean electrostatic potential, HSE06's valence-band top lies 0.45 eV below r²SCAN's, and its conduction-band bottom 0.22 eV above r²SCAN's, whose gap is 2.70 eV with the supercell's settings. Unless it is said below, a deep level stays put while those edges move, so its depth changes by that edge's shift.", "With r²SCAN, VASP also relaxed the states that are stable or nearly so in a larger supercell, of 128 atoms whose images lie 15.2 Å apart, and corrected them likewise. That changed their energies by 0.00 eV at +1, +0.01 eV at 0 and 0.00 eV at −1. The results include those changes, while the structures and the relaxation that follows a capture are the first cell's. Any other charge takes the change of the nearest one that was repeated. Counting from the valence-band top, the first cell alone gave (+1/0) at 1.07 eV; (0/−1) at 2.88 eV.", "At a charge of 0, with four unpaired electrons and 93% of the atoms' spin on one Fe, it has 4 S at 2.34 Å, where Zn had 4 S at 2.33 Å. At a charge of −1, with three unpaired electrons and 97% of the atoms' spin on one Fe, it has 4 S at 2.32 Å, where Zn had 4 S at 2.33 Å. At a charge of +1, with five unpaired electrons and 84% of the atoms' spin on one Fe, it has 4 S at 2.31 Å, where Zn had 4 S at 2.33 Å.", "At a charge of +1 the defect can capture an electron from the conduction-band bottom, which frees 2.30 eV. The atoms then move, by 1.4 amu^½ Å in mass-weighted distance, and give 0.27 eV to phonons, so the emission peaks at 2.03 eV. Of that relaxation, 0.12 eV is the correction for the cell's size, mostly for the ions' polarisation beyond it. The motion and its forces are only those within the cell. By the forces that set off that motion, the phonons' mean energy is 31 meV, and so the Huang–Rhys factor is 8.9. That makes the band 0.22 eV wide at half its height in the cold, and 0.30 eV at 300 K. The two states' parabolas cross 3.8 eV up, which is the classical barrier to capture without light. Any error in HSE06's gap passes into these energies. Stiff modes rule the phonons' mean energy, so the Huang–Rhys factor is a lower bound. This isn't the light of a transition within Fe's own d or f shells, which wasn't calculated. In our tests of an earlier version of this method in GaN, emission peaks were 0.15 to 0.9 eV too low, or 4 to 26% of its gap.", "Where Fe has a partly filled d or f shell, its levels are less sure, since r²SCAN misplaces such a shell. At a charge of +2 a state with four unpaired electrons lay lowest in PBEsol, but had some of its charge in a band. So the one that was kept, with two unpaired electrons, may be an excited state, and that charge more stable than it seems.", "No formation energy is given at a charge of +2, where the spin that lay lowest in PBEsol had some of its charge in a band, so that the one that was kept may be an excited state.", "With the Fermi level less than 0.82 eV above the valence-band top, or less than 0.25 eV below the conduction-band bottom, its energy is below zero, so it would form until it had pushed the Fermi level back.", "HSE06 often makes so wide a gap too narrow, by a few tenths of an eV or, in the widest, by over 2 eV, so levels may lie further from one edge or both than is given, and one just inside the true gap may be missed. The edges' error also passes into the formation energies of charged states, and of those with a shallow or localised carrier.", "The chemical potentials rest on energies at 0 K in r²SCAN, by our DFT code, of the elements, the host and any competing phases, each relaxed within its symmetry and searched for lower magnetic states in small cells. Those phases were picked from lists of known and predicted crystals by earlier calculations and learned potentials' estimates, so one may have been missed. Unmeasured cells that seem to be only the host with a little of the guest weren't counted.", "The formation energy depends only on the difference between the two chemical potentials, and other pairs may give the same."], "on HSE06": ["Our DFT code then relaxed the perfect cell and five of the defect's structures in HSE06, on the same lattice. The perfect cell's atoms hardly moved. The valence-band top is the perfect cell's highest level, moved by HSE06's step from its k-point to the true top, and the gap of 3.4 eV is HSE06's by our DFT code.", "At each structure's end our DFT code searched for a lower electronic state, with the net spin free. The atoms were held in that search, so it can miss a state that is lower only once they have moved. For the states that count it found none more than 0.03 eV lower.", "With r²SCAN, VASP also relaxed the states that are stable or nearly so in a larger supercell, of 128 atoms whose images lie 15.2 Å apart, and corrected them likewise. That changed their energies by 0.00 eV at +1, +0.01 eV at 0 and 0.00 eV at −1. HSE06 wasn't run in that cell, and its energies at those charges are given the same changes. Any other charge takes the change of the nearest one that was repeated.", "As the Fermi level rises through the gap, the defect's charge goes from +1 to 0, then −1. (+1/0) lies 0.66 eV above the valence-band top and 2.71 eV below the conduction-band bottom. (0/−1) lies 3.21 eV above the valence-band top and 0.16 eV below the conduction-band bottom.", "Counting from the valence-band top, the study from r²SCAN's energies, in the same gap, has (+1/0) at 1.08 eV; (0/−1) at 2.87 eV.", "At a charge of 0, with four unpaired electrons and 90% of the atoms' spin on one Fe, it has 4 S at 2.35 Å, where Zn had 4 S at 2.33 Å. At a charge of +1, with five unpaired electrons and 79% of the atoms' spin on one Fe, it has 4 S at 2.29 Å, where Zn had 4 S at 2.33 Å. At a charge of −1, with three unpaired electrons and 92% of the atoms' spin on one Fe, it has 4 S at 2.33 Å, where Zn had 4 S at 2.33 Å.", "In HSE06 some of the charge is in a band at a charge of +2, so that state is left out.", "The defect's own relaxation in HSE06 gained 0.01 eV at +1, 0.01 eV at 0 and 0.01 eV at −1.", "At a charge of +1 the defect can capture an electron from the conduction-band bottom, which frees 2.71 eV. The atoms then move, by 1.3 amu^½ Å in mass-weighted distance, and give 0.34 eV to phonons, so the emission peaks at 2.37 eV. Of that relaxation, 0.13 eV is the correction for the cell's size, mostly for the ions' polarisation beyond it. The motion and its forces are only those within the cell. By the forces that set off that motion, the phonons' mean energy is 38 meV, and so the Huang–Rhys factor is 9.0. That makes the band 0.27 eV wide at half its height in the cold, and 0.34 eV at 300 K. The two states' parabolas cross 4.1 eV up, which is the classical barrier to capture without light. Any error in HSE06's gap passes into these energies. Stiff modes rule the phonons' mean energy, so the Huang–Rhys factor is a lower bound. This isn't the light of a transition within Fe's own d or f shells, which wasn't calculated. This hybrid's light, as it's calculated here, wasn't checked against measurement.", "Where Fe has a partly filled d or f shell, its levels are less sure, since its starting structures and spins come from semilocal functionals, and a hybrid too can misplace such a shell.", "HSE06 often makes so wide a gap too narrow, by a few tenths of an eV or, in the widest, by over 2 eV, so levels may lie further from one edge or both than is given, and one just inside the true gap may be missed."], "on DD-RSH-CAM": ["Our DFT code then relaxed the perfect cell and five of the defect's structures in DD-RSH-CAM, on the same lattice. The perfect cell's atoms hardly moved. The valence-band top is the perfect cell's highest level, moved by DD-RSH-CAM's step from its k-point to the true top, and the gap of 4.1 eV is DD-RSH-CAM's by our DFT code. DD-RSH-CAM's share of exact exchange falls from 100% at short range to 18% at long range, which is the inverse of the crystal's electronic permittivity, and is half way between at 0.4 Å.", "At each structure's end our DFT code searched for a lower electronic state, with the net spin free. The atoms were held in that search, so it can miss a state that is lower only once they have moved. For the states that count it found none more than 0.03 eV lower.", "With r²SCAN, VASP also relaxed the states that are stable or nearly so in a larger supercell, of 128 atoms whose images lie 15.2 Å apart, and corrected them likewise. That changed their energies by 0.00 eV at +1, +0.01 eV at 0 and 0.00 eV at −1. DD-RSH-CAM wasn't run in that cell, and its energies at those charges are given the same changes. Any other charge takes the change of the nearest one that was repeated.", "As the Fermi level rises through the gap, the defect's charge goes from +1 to 0. (+1/0) lies 1.19 eV above the valence-band top and 2.91 eV below the conduction-band bottom. No negative state was found to be stable in the gap.", "Counting from the valence-band top, the study from r²SCAN's energies, in HSE06's gap of 3.4 eV, has (+1/0) at 1.08 eV; (0/−1) at 2.87 eV. That puts (+1/0) 2.30 eV and (0/−1) 0.50 eV below HSE06's conduction-band bottom.", "At a charge of 0, with four unpaired electrons and 94% of the atoms' spin on one Fe, it has 4 S at 2.37 Å, where Zn had 4 S at 2.33 Å. At a charge of +1, with five unpaired electrons and 86% of the atoms' spin on one Fe, it has 4 S at 2.30 Å, where Zn had 4 S at 2.33 Å.", "In DD-RSH-CAM some of the charge is in a band at a charge of +2, so that state is left out.", "The defect's own relaxation in DD-RSH-CAM gained 0.00 eV at +1, 0.02 eV at 0 and 0.02 eV at −1.", "At a charge of +1 the defect can capture an electron from the conduction-band bottom, which frees 2.91 eV. The atoms then move, by 1.4 amu^½ Å in mass-weighted distance, and give 0.39 eV to phonons, so the emission peaks at 2.52 eV. Of that relaxation, 0.14 eV is the correction for the cell's size, mostly for the ions' polarisation beyond it. The motion and its forces are only those within the cell. By the forces that set off that motion, the phonons' mean energy is 40 meV, and so the Huang–Rhys factor is 9.7. That makes the band 0.29 eV wide at half its height in the cold, and 0.36 eV at 300 K. The two states' parabolas cross 4.1 eV up, which is the classical barrier to capture without light. Any error in DD-RSH-CAM's gap passes into these energies. Stiff modes rule the phonons' mean energy, so the Huang–Rhys factor is a lower bound. This isn't the light of a transition within Fe's own d or f shells, which wasn't calculated. This hybrid's light, as it's calculated here, wasn't checked against measurement.", "Where Fe has a partly filled d or f shell, its levels are less sure, since its starting structures and spins come from semilocal functionals, and a hybrid too can misplace such a shell."]}, "run_times": ["HSE06 single point, with a search for lower states, in our DFT code, 2 runs (54 atoms): 205 to 1,083 s each on 8 vCPUs (AMD EPYC, Intel Xeon).", "HSE06 relaxation, with a search for lower states, in our DFT code, 6 runs (54 atoms): 66 to 1,358 s each on 8 vCPUs (AMD EPYC, Intel Xeon).", "HSE06 band edges of the host in our DFT code (2 atoms): 11 s on 16 vCPUs (Intel Xeon).", "DD-RSH-CAM single point, with a search for lower states, in our DFT code, 2 runs (54 atoms): 229 to 1,585 s each on 8 vCPUs (AMD EPYC, Intel Xeon).", "DD-RSH-CAM relaxation, with a search for lower states, in our DFT code, 6 runs (54 atoms): 110 to 6,604 s each on 8 vCPUs (AMD EPYC, Intel Xeon).", "DD-RSH-CAM band edges of the host in our DFT code (2 atoms): 15 s on 16 vCPUs (Intel Xeon).", "HSE06 single point of a reference in our DFT code, 2 runs (1 to 2 atoms): 23 to 43 s each on 8 vCPUs (AMD EPYC).", "r²SCAN single point, with a search for lower states, in our DFT code, 4 runs (54 atoms): 87 to 415 s each on 8 vCPUs (Intel Xeon).", "r²SCAN single point of a reference in our DFT code, 2 runs (1 to 2 atoms): 4 to 8 s each on 8 vCPUs (AMD EPYC)."]}